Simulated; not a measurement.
{"material": "MoRh₃ on InAs(001)", "family": "metallic compounds on III–V and II–VI semiconductors", "design": {"semiconductor": "InAs", "face": "(001)", "contact": "MoRh3"}, "name": "MoRh₃ on InAs(001)", "semiconductor": "InAs", "semiconductor_face": "(001)", "contact": "MoRh3", "contact_structure": "relaxed from COD 1523677", "contact_space_group": "P6_3/mmc", "spin": "none, so any magnetic order is left out", "terminating_element": null, "segregated_element": null, "method": "Periodic cells of alternating semiconductor and contact, each with two interfaces and its own orientation of the contact, which takes the strain. The learned potential PET-MAD chose each cell's endings and arrangement. Our DFT code then relaxed all but the semiconductor's middle in r²SCAN (PAW, 480 eV). A barrier joins r²SCAN's Fermi level to the bulk's HSE06 band edges through the electrostatic potential in that middle, with spin–orbit coupling in the valence edge. It and the interface energy are means of the cell's two interfaces. The interface energy is against the bulk semiconductor and the strained contact, whose strain energy is the learned potential's, at the chemical potentials given, which are in the middle of any range that is left free, and against the pure element for any added atoms. That with no reservoir has each cell at the potentials that favour it least, of those that the two crystals allow. A relaxation has settled once its forces are under 0.12 eV/Å and the next step promises under 0.03 eV, or once they are under 0.35 eV/Å and two steps have gained under 0.03 eV.", "check_against_measurements": {"summary": "This method failed its comparison with measurements on such contacts. Against 47 published barriers of cleanly laid contacts on III–V crystals, nearly all pure metals and two on an antimony-covered face, it was 0.30 eV off (root mean square), and 0.19 eV too low on average. The difference between two contacts on one crystal was 0.22 eV off, which is worse than the 0.17 eV of predicting none, though the difference between two semiconductors under one metal did beat that. These compounds, the ordered alloys and interface energies are unchecked. So these values are this method's, and aren't known to be a real contact's.", "properties": {}}, "notes": ["arsenic's chemical potential is against its layers as r²SCAN relaxed them, which lie much further apart than in grey arsenic", "every interface is clean and at 0 K; the search lets the outer 3 to 4 Å of each crystal mix, which for a reactive metal can take up most or all of the contact, as that may be only 11 Å thick", "the search is short and can miss the lowest arrangement, and the barriers have no image lowering or band bending", "the k-mesh is shifted to leave out the zone's centre, so states at a band's very edge aren't sampled; a negative barrier means that the Fermi level lies in the band, and its size is rough", "VASP supplied the band edges' small steps from the k-mesh to the true extrema, and the spin–orbit shift"], "caution": "Some of these results are doubtful; see the notes after them.", "electron_barrier_eV": -0.26, "hole_barrier_eV": 0.51, "hse06_band_gap_eV": 0.25, "interface_energy_J_per_m2": 0.8, "interface_energy_with_no_reservoir_J_per_m2": 1.18, "values_are": "means over the cells", "cells_without_a_result": 0, "barrier_standard_error_eV": 0.14, "barrier_standard_error_is": "from the 0.14 eV by which such a contact's cells usually scatter", "chemical_potentials_against_the_elements_eV": {"In": -0.39, "As": -0.39, "Mo": -0.52, "Rh": -0.17}, "cells": [{"contact_face": "(11-21)", "contact_strains_percent": [2.1, -5.8], "area_angstrom2": 93.3, "formula": "As46In40Mo18Rh66", "electron_barrier_eV": -0.26, "hole_barrier_eV": 0.51, "interface_energy_J_per_m2": 0.8, "rough_electron_barriers_at_the_semiconductors_upper_and_lower_faces_from_the_field_in_its_middle_eV": [-0.19, -0.33], "k_mesh": [4, 4, 1], "largest_force_eV_per_angstrom": 0.079, "relaxation_settled": true, "thickest_mixed_layer_angstrom": 2.5, "contact_atoms": 84, "contact_atoms_over_3.6_angstrom_from_the_semiconductors": 43, "structure_from_the_learned_potential": {"lattice_angstrom": [[4.319, 8.638, 0.0], [-8.638, 4.319, 0.0], [2.549, -5.414, 37.737]], "species": ["Rh", "Mo", "Rh", "Rh", "Rh", "Rh", "Mo", "Rh", "Rh", "Mo", "Rh", "Rh", "Rh", "Mo", "Rh", "Rh", "Mo", "As", "Rh", "Rh", "Rh", "Rh", "Rh", "As", "As", "As", "As", "Rh", "In", "In", "In", "Rh", "In", "In", "As", "As", "As", "As", "As", "In", "In", "In", "In", "In", "As", "As", "As", "As", "As", "In", "In", "In", "In", "In", "As", "As", "As", "As", "As", "In", "In", "In", "In", "In", "As", "As", "As", "As", "As", "In", "In", "In", "In", "In", "As", "As", "As", "As", "As", "In", "In", "In", "In", "In", "As", "As", "As", "As", "As", "In", "In", "In", "In", "In", "As", "As", "As", "As", "As", "In", "In", "In", "In", "In", "Rh", "As", "As", "As", "Rh", "Rh", "Rh", "Rh", "As", "As", "Rh", "Rh", "Rh", "Rh", "Rh", "Mo", "As", "Rh", "Rh", "Rh", "Rh", "Rh", "Rh", "Mo", "Mo", "Rh", "Rh", "Rh", "Mo", "Mo", "Rh", "Rh", "Rh", "Rh", "Rh", "Rh", "Rh", "Rh", "Mo", "Mo", "Rh", "Rh", "Rh", "Rh", "Mo", "Mo", "Rh", "Rh", "Rh", "Rh", "Rh", "Rh", "Rh", "Rh", "Mo", "Mo", "Rh", "Rh", "Rh", "Rh", "Mo", "Mo", "Rh", "Rh", "Rh", "Rh"], "cartesian_positions_angstrom": [[-3.451, 6.948, -16.414], [-7.35, 4.53, -16.357], [-3.122, 2.297, -16.308], [-1.374, 11.268, -16.313], [-5.242, 8.814, -16.293], [0.81, 4.84, -16.215], [-0.973, 6.649, -16.252], [3.059, 9.117, -16.244], [-5.713, 6.368, -15.269], [-4.066, 4.446, -15.251], [0.32, 2.387, -15.148], [-3.66, 10.722, -15.084], [0.755, 8.534, -15.086], [2.426, 6.58, -15.04], [-1.584, 4.309, -15.032], [-1.921, 8.692, -15.011], [-1.98, 1.818, -14.004], [4.111, 8.517, -13.953], [2.075, 4.173, -13.915], [-6.401, 4.085, -13.938], [-0.312, 10.742, -13.918], [-3.213, 6.411, -13.75], [0.008, 6.189, -13.678], [-4.062, 8.788, -13.6], [-0.206, 3.733, -13.056], [-0.266, 8.524, -12.884], [-5.554, 6.19, -12.897], [2.076, 8.282, -12.513], [-3.397, 3.965, -12.46], [2.172, 5.781, -11.775], [-2.138, 10.853, -11.854], [-1.447, 2.239, -11.446], [-1.851, 6.472, -11.444], [-7.455, 6.338, -10.806], [2.246, 8.925, -10.166], [-2.172, 8.732, -10.084], [-2.019, 4.183, -9.947], [-6.512, 4.069, -9.872], [-6.498, 8.552, -9.704], [0.031, 8.765, -8.583], [-4.273, 4.278, -8.433], [4.254, 8.502, -8.389], [-4.211, 8.582, -8.394], [0.01, 4.399, -8.178], [0.012, 10.79, -6.884], [-4.295, 6.432, -6.896], [-4.332, 10.714, -6.85], [-0.007, 2.095, -6.884], [-0.007, 6.651, -6.891], [2.16, 6.478, -5.344], [-2.16, 2.16, -5.344], [-2.16, 6.478, -5.344], [-2.16, 10.797, -5.344], [-6.478, 6.478, -5.344], [2.16, 8.638, -3.818], [-2.16, 4.319, -3.818], [-2.16, 8.638, -3.818], [-6.478, 4.319, -3.818], [2.16, 4.319, -3.818], [-4.319, 8.638, -2.29], [0.0, 0.0, -2.29], [0.0, 4.319, -2.29], [0.0, 8.638, -2.29], [-4.319, 4.319, -2.29], [-4.319, 10.797, -0.764], [0.0, 2.16, -0.764], [0.0, 6.478, -0.764], [-4.319, 2.16, -0.764], [-4.319, 6.478, -0.764], [-2.16, 6.478, 0.764], [-2.16, 10.797, 0.764], [-6.478, 6.478, 0.764], [2.16, 6.478, 0.764], [-2.16, 2.16, 0.764], [-2.16, 8.638, 2.29], [-6.478, 4.319, 2.29], [2.16, 4.319, 2.29], [2.16, 8.638, 2.29], [-2.16, 4.319, 2.29], [0.0, 4.319, 3.818], [0.0, 8.638, 3.818], [-4.319, 4.319, 3.818], [-4.319, 8.638, 3.818], [4.319, 8.638, 3.818], [0.0, 6.478, 5.344], [-4.319, 2.16, 5.344], [-4.319, 6.478, 5.344], [-4.319, 10.797, 5.344], [0.0, 2.16, 5.344], [-6.478, 6.546, 6.828], [2.145, 6.481, 6.851], [-2.146, 2.216, 6.879], [-2.14, 6.409, 6.956], [-2.18, 10.848, 6.825], [-6.41, 4.38, 8.341], [1.798, 4.344, 8.393], [2.351, 8.638, 8.362], [-1.888, 8.73, 8.425], [-2.253, 4.237, 8.596], [-4.377, 8.606, 9.122], [-4.526, 3.148, 9.769], [0.13, 0.439, 9.937], [-0.233, 4.008, 10.357], [1.214, 8.517, 10.705], [-1.302, 9.461, 10.811], [-3.285, 10.859, 10.888], [-5.229, 6.592, 10.987], [-1.583, 7.181, 11.75], [-3.718, 8.46, 11.755], [-1.242, 1.861, 11.957], [-7.195, 5.797, 12.059], [0.642, 6.112, 12.015], [-5.657, 9.979, 12.142], [-3.167, 3.452, 12.166], [-4.189, 5.592, 12.861], [-3.328, 11.915, 13.116], [2.579, 7.89, 13.083], [0.66, 9.757, 13.092], [-1.602, 5.174, 13.108], [0.354, 3.538, 13.21], [-1.752, 10.093, 13.24], [-5.734, 7.655, 13.28], [-2.296, 7.511, 14.183], [-0.129, 1.081, 14.336], [-4.511, 3.349, 14.366], [-3.991, 9.51, 14.38], [2.0, 5.51, 14.401], [0.218, 7.333, 14.306], [-6.244, 5.197, 14.399], [-1.932, 2.914, 14.422], [-4.558, 7.021, 15.566], [1.853, 9.143, 15.474], [-2.839, 5.188, 15.491], [3.685, 7.361, 15.488], [-0.709, 9.475, 15.501], [1.511, 3.034, 15.559], [-0.316, 4.845, 15.508], [-2.448, 11.397, 15.628], [-5.461, 9.219, 16.723], [-3.318, 2.707, 16.712], [-5.064, 4.586, 16.756], [1.369, 6.728, 16.681], [-2.947, 8.882, 16.727], [-0.781, 2.389, 16.708], [-1.178, 7.058, 16.679], [-7.613, 4.93, 16.764], [0.894, 4.252, 17.894], [-1.27, 10.746, 17.903], [-5.928, 6.773, 17.923], [0.507, 8.925, 17.832], [-3.807, 11.067, 17.906], [-1.651, 4.584, 17.874], [-3.414, 6.438, 17.938], [3.038, 8.574, 17.841], [0.033, 6.461, 19.034], [-6.408, 4.316, 19.113], [0.435, 1.821, 19.072], [-1.74, 8.311, 19.076], [2.559, 6.104, 19.048], [-3.889, 3.976, 19.125], [-4.277, 8.628, 19.099], [-2.115, 2.147, 19.037], [-2.217, 5.816, 20.261], [-4.386, 12.289, 20.207], [-0.435, 3.998, 20.281], [-2.601, 10.492, 20.3], [1.713, 8.32, 20.168], [-4.759, 6.147, 20.338], [-6.554, 7.985, 20.287], [-0.087, 10.191, 20.213]]}, "structure_relaxed_in_r2scan": {"lattice_angstrom": [[4.319, 8.638, 0.0], [-8.638, 4.319, 0.0], [2.557, -5.441, 37.749]], "species": ["Rh", "Mo", "Rh", "Rh", "Rh", "Rh", "Mo", "Rh", "Rh", "Mo", "Rh", "Rh", "Rh", "Mo", "Rh", "Rh", "Mo", "As", "Rh", "Rh", "Rh", "Rh", "Rh", "As", "As", "As", "As", "Rh", "In", "In", "In", "Rh", "In", "In", "As", "As", "As", "As", "As", "In", "In", "In", "In", "In", "As", "As", "As", "As", "As", "In", "In", "In", "In", "In", "As", "As", "As", "As", "As", "In", "In", "In", "In", "In", "As", "As", "As", "As", "As", "In", "In", "In", "In", "In", "As", "As", "As", "As", "As", "In", "In", "In", "In", "In", "As", "As", "As", "As", "As", "In", "In", "In", "In", "In", "As", "As", "As", "As", "As", "In", "In", "In", "In", "In", "Rh", "As", "As", "As", "Rh", "Rh", "Rh", "Rh", "As", "As", "Rh", "Rh", "Rh", "Rh", "Rh", "Mo", "As", "Rh", "Rh", "Rh", "Rh", "Rh", "Rh", "Mo", "Mo", "Rh", "Rh", "Rh", "Mo", "Mo", "Rh", "Rh", "Rh", "Rh", "Rh", "Rh", "Rh", "Rh", "Mo", "Mo", "Rh", "Rh", "Rh", "Rh", "Mo", "Mo", "Rh", "Rh", "Rh", "Rh", "Rh", "Rh", "Rh", "Rh", "Mo", "Mo", "Rh", "Rh", "Rh", "Rh", "Mo", "Mo", "Rh", "Rh", "Rh", "Rh"], "cartesian_positions_angstrom": [[-3.437, 6.954, -16.408], [-7.347, 4.546, -16.371], [-3.096, 2.316, -16.27], [-1.362, 11.311, -16.295], [-5.227, 8.817, -16.297], [0.824, 4.86, -16.234], [-0.968, 6.671, -16.201], [3.06, 9.098, -16.267], [-5.73, 6.381, -15.282], [-4.035, 4.49, -15.22], [0.313, 2.39, -15.144], [-3.656, 10.737, -15.115], [0.776, 8.53, -15.06], [2.427, 6.583, -15.044], [-1.554, 4.329, -15.05], [-1.901, 8.729, -14.992], [-1.93, 1.816, -13.986], [4.101, 8.539, -13.963], [2.073, 4.186, -13.92], [-6.412, 4.078, -13.99], [-0.268, 10.801, -13.906], [-3.201, 6.473, -13.747], [0.03, 6.209, -13.614], [-4.063, 8.888, -13.497], [-0.208, 3.768, -13.06], [-0.254, 8.583, -12.859], [-5.534, 6.183, -12.91], [2.087, 8.293, -12.5], [-3.411, 4.025, -12.434], [2.186, 5.804, -11.758], [-2.252, 10.815, -11.959], [-1.501, 2.231, -11.484], [-1.811, 6.48, -11.436], [-7.486, 6.322, -10.876], [2.277, 8.884, -10.137], [-2.158, 8.75, -10.071], [-2.022, 4.182, -9.93], [-6.535, 4.051, -9.92], [-6.504, 8.516, -9.722], [0.058, 8.756, -8.592], [-4.288, 4.272, -8.458], [4.276, 8.487, -8.383], [-4.21, 8.558, -8.404], [0.017, 4.385, -8.181], [0.008, 10.787, -6.884], [-4.304, 6.415, -6.887], [-4.335, 10.698, -6.842], [-0.005, 2.083, -6.871], [-0.004, 6.644, -6.884], [2.16, 6.478, -5.344], [-2.16, 2.16, -5.344], [-2.16, 6.478, -5.344], [-2.16, 10.797, -5.344], [-6.478, 6.478, -5.344], [2.16, 8.638, -3.818], [-2.16, 4.319, -3.818], [-2.16, 8.638, -3.818], [-6.478, 4.319, -3.818], [2.16, 4.319, -3.818], [-4.319, 8.638, -2.29], [0.0, 0.0, -2.29], [0.0, 4.319, -2.29], [0.0, 8.638, -2.29], [-4.319, 4.319, -2.29], [-4.319, 10.797, -0.764], [0.0, 2.16, -0.764], [0.0, 6.478, -0.764], [-4.319, 2.16, -0.764], [-4.319, 6.478, -0.764], [-2.16, 6.478, 0.764], [-2.16, 10.797, 0.764], [-6.478, 6.478, 0.764], [2.16, 6.478, 0.764], [-2.16, 2.16, 0.764], [-2.16, 8.638, 2.29], [-6.478, 4.319, 2.29], [2.16, 4.319, 2.29], [2.16, 8.638, 2.29], [-2.16, 4.319, 2.29], [0.0, 4.319, 3.818], [0.0, 8.638, 3.818], [-4.319, 4.319, 3.818], [-4.319, 8.638, 3.818], [4.319, 8.638, 3.818], [0.0, 6.478, 5.344], [-4.319, 2.16, 5.344], [-4.319, 6.478, 5.344], [-4.319, 10.797, 5.344], [0.0, 2.16, 5.344], [-6.47, 6.529, 6.83], [2.145, 6.458, 6.852], [-2.149, 2.199, 6.898], [-2.141, 6.418, 6.97], [-2.177, 10.833, 6.842], [-6.412, 4.375, 8.348], [1.81, 4.325, 8.374], [2.369, 8.61, 8.355], [-1.885, 8.73, 8.436], [-2.273, 4.237, 8.578], [-4.375, 8.664, 9.162], [-4.543, 3.192, 9.832], [0.126, 0.471, 9.963], [-0.233, 4.001, 10.34], [1.21, 8.573, 10.705], [-1.312, 9.465, 10.844], [-3.296, 10.872, 10.909], [-5.188, 6.601, 10.985], [-1.546, 7.234, 11.846], [-3.767, 8.508, 11.786], [-1.234, 1.86, 11.939], [-7.173, 5.819, 12.094], [0.622, 6.069, 12.02], [-5.702, 9.945, 12.208], [-3.128, 3.434, 12.187], [-4.263, 5.534, 12.882], [-3.361, 11.923, 13.166], [2.531, 7.882, 13.086], [0.647, 9.77, 13.127], [-1.646, 5.217, 13.151], [0.356, 3.587, 13.174], [-1.751, 10.109, 13.274], [-5.748, 7.64, 13.325], [-2.318, 7.53, 14.218], [-0.118, 1.092, 14.334], [-4.525, 3.336, 14.424], [-4.014, 9.521, 14.422], [1.971, 5.513, 14.454], [0.2, 7.338, 14.327], [-6.269, 5.179, 14.435], [-1.925, 2.923, 14.424], [-4.561, 6.995, 15.58], [1.863, 9.123, 15.467], [-2.85, 5.177, 15.528], [3.678, 7.364, 15.499], [-0.707, 9.476, 15.544], [1.503, 3.026, 15.577], [-0.323, 4.841, 15.528], [-2.466, 11.397, 15.65], [-5.451, 9.2, 16.75], [-3.315, 2.683, 16.733], [-5.07, 4.569, 16.778], [1.364, 6.71, 16.71], [-2.948, 8.87, 16.751], [-0.78, 2.389, 16.718], [-1.185, 7.039, 16.699], [-7.635, 4.915, 16.791], [0.904, 4.232, 17.92], [-1.264, 10.736, 17.915], [-5.936, 6.753, 17.944], [0.504, 8.901, 17.847], [-3.806, 11.057, 17.922], [-1.641, 4.582, 17.884], [-3.425, 6.428, 17.957], [3.04, 8.571, 17.876], [0.048, 6.438, 19.057], [-6.408, 4.278, 19.124], [0.447, 1.8, 19.093], [-1.744, 8.287, 19.077], [2.57, 6.101, 19.081], [-3.882, 3.964, 19.148], [-4.29, 8.615, 19.133], [-2.097, 2.135, 19.05], [-2.204, 5.791, 20.248], [-4.365, 12.267, 20.24], [-0.424, 3.98, 20.304], [-2.592, 10.457, 20.305], [1.733, 8.31, 20.186], [-4.75, 6.128, 20.353], [-6.556, 7.963, 20.337], [-0.08, 10.17, 20.214]]}}], "notes_on_the_results": {"notes": ["in cell 1 the two interfaces together are rich in the semiconductor's anions, as the search could choose among a face's endings and add atoms; a real contact with fewer to draw on could have another barrier", "at electron barriers under 0.11 eV the Fermi level is inside r²SCAN's own conduction band, whose electrons may hold the barrier up", "in its cell the two crystals have mixed, so the interface isn't abrupt: the barrier there is that of the mixed layer found, and not of the contact's own crystal and face, and the interface energy includes the heat of that reaction, as far as this thin cell and short search let it go", "the search could add or remove atoms at the chemical potentials given, as if from a reservoir, and the interface energy includes what that gained; had the two crystals been their only source, with pure elements left over, the same cells would give 1.18 J/m², or less if those elements reacted in turn"]}, "run_times": ["structure search with the learned potential PET-MAD (170 atoms): 1,123 s on 16 vCPUs (AMD EPYC).", "r²SCAN relaxation in our DFT code (170 atoms): 323 s on 16 vCPUs (AMD EPYC).", "r²SCAN single point in our DFT code (170 atoms): 627 s on 60 vCPUs (AMD EPYC)."]}